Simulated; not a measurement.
{"formula": "K3PdIn2O6", "space_group": "C2/m", "property": "relaxed structure and formation energy", "method": {"name": "r²SCAN", "program": "dft", "known_error": "On oxides and halides in our tests, it missed measured formation enthalpies by 0.07 eV per atom and volumes by 1% on average. Its competing phases and elements may have used any of our builds. Put on one zero, their energies agreed within 0.13 meV per atom in nine of ten, but about one magnetic run in fifty ended in another state."}, "notes": ["A learned potential took the relaxation's first steps, and DFT finished it. No distortion of lower symmetry was looked for, except any that an order of spins or orbitals brings, so the crystal may be unstable against one.", "The hull is built from a list of measured and predicted phases of these elements, in the same method. Most of those were relaxed by a learned potential and then loosely by DFT, which in a few left the potential's cell as it was.", "In our tests the cohesive energies of 22 transition metals missed by 0.4 eV per atom on average, and a compound carries its elements' errors in proportion.", "A label such as K1 counts that element's sites, in the structure's order.", "The formation energy is relative to bcc K, fcc Pd (ferromagnetic in r²SCAN, unlike the real metal; the moments lower that metal by about 10 meV per Pd atom), tetragonal In and O₂ molecules.", "Our list of phases has no other structure of this formula, so none was compared.", "Its gap is called direct or indirect in the zone of the magnetic cell, which is twice as large as the crystal's primitive cell and folds its bands.", "r²SCAN can choose the wrong magnetic order, or give one to a crystal that really has none."], "caution": "Some of these results are doubtful; see the notes after them.", "values": {"formation_energy_eV_per_atom": -1.51, "energy_above_hull_meV_per_atom": 50, "cohesive_energy_eV_per_atom": 3.88, "band_gap_eV": 1.2, "gap_is_direct": false, "least_direct_gap_eV": 1.28, "density_g_per_cm3": 5.37, "volume_Å3_per_atom": 14.16, "magnetic_order": "antiferromagnetic", "kind_of_order_is_decided_in_this_method": true, "net_moment_μB_per_formula_unit": 0.0, "dimensions_of_bonding": 3, "is_polar": false, "nearest_neighbours_Å": {"Pd–O": 2.09, "In–O": 2.17, "K–O": 2.62}, "neighbours": {"K1": "6 O (2 at 2.62 and 4 at 2.67 Å)", "K2": "6 O (2 at 2.63, 2 at 2.75 and 2 at 2.76 Å) [KO₆ octahedron, angles 75 to 105°]", "Pd": "6 O (4 at 2.09 and 2 at 2.38 Å)", "In": "6 O (2 at 2.17, 2 at 2.20 and 2 at 2.27 Å) [InO₆ octahedron, angles 79 to 99°]", "O1": "2 In at 2.17 Å, 1 Pd at 2.38 Å and 3 K (1 at 2.62 and 2 at 2.63 Å)", "O2": "1 Pd at 2.09 Å, 2 In at 2.20 and 2.27 Å and 3 K (1 at 2.67, 1 at 2.75 and 1 at 2.76 Å)"}, "shortest_distances_of_other_pairs_Å": {"In–In": 3.19, "K–K": 3.21, "Pd–In": 3.25, "K–Pd": 3.55, "K–In": 3.55}, "lowest_mixture_of_other_formulas": [{"formula": "K3PdIn3O8", "space_group": "R-3m", "share_of_atoms": 0.417, "formation_energy_eV_per_atom": -1.596, "structure_is_by_analogy": true}, {"formula": "KInO2", "space_group": "R-3m", "share_of_atoms": 0.333, "formation_energy_eV_per_atom": -1.816, "structure_is_from": "the Materials Project"}, {"formula": "K3Pd2O4", "space_group": "Cmcm", "share_of_atoms": 0.25, "formation_energy_eV_per_atom": -1.158, "structure_is_from": "the Materials Project"}], "energy_above_that_mixture_meV_per_atom": 50}, "structure": {"cell": {"a": 5.82, "b": 9.686, "c": 6.372, "beta": 108.84}, "sites": [["K", "2a", 0, 0, 0], ["K", "4g", 0, 0.3343, 0], ["Pd", "2d", 0, 0.5, 0.5], ["In", "4h", 0, 0.1645, 0.5], ["O", "4i", 0.2179, 0, 0.6988], ["O", "8j", 0.2184, 0.3401, 0.6772]], "relaxed_in": "r²SCAN", "before_relaxation": {"source": "a calculated one from the Alexandria database", "space_group": "C2/m", "cell": {"a": 5.928, "b": 9.843, "c": 6.445, "beta": 109.06}, "sites": [["K", "2a", 0, 0, 0], ["K", "4g", 0, 0.3348, 0], ["Pd", "2d", 0, 0.5, 0.5], ["In", "4h", 0, 0.1645, 0.5], ["O", "4i", 0.2172, 0, 0.7], ["O", "8j", 0.2182, 0.3402, 0.6774]]}}, "notes_on_the_results": {"notes": ["Through its 6 O, Pd shares edges with 6 In. Through its 6 O, In shares edges with 3 Pd and 3 In. That count leaves out K.", "Without a U, the gap in r²SCAN of a compound with moments on an open d shell can be several times too narrow."]}, "run_times": {"relaxation_and_ground_state": ["The learned potential PET-MAD, first guess at the structure, which DFT may not use (12 atoms): 15 s on 4 vCPUs (AMD EPYC).", "r²SCAN single point, 10 runs: from 7 s (12 atoms, 32 k-points, light settings) to 16 s (24 atoms, 16 k-points, spin-polarised, light settings) on 4 vCPUs (Intel Xeon), summing to 2.0 min.", "r²SCAN single point, 5 runs (spin-polarised): from 7 s (24 atoms, 18 k-points, light settings) to 35 s (24 atoms, 147 k-points) on 16 vCPUs (Intel Xeon), summing to 76 s.", "r²SCAN relaxation (12 atoms, 63 k-points, spin-polarised, 6 steps): 8 s on 16 vCPUs (Intel Xeon).", "r²SCAN single point (24 atoms, 120 k-points, spin-polarised): 2.8 min on 16 vCPUs (Intel Xeon).", "r²SCAN single point with band energies, 3 runs (24 atoms, 147 k-points, spin-polarised): from 35 s (bands at 58 k-points) to 62 s (bands at 76 k-points) on 16 vCPUs (Intel Xeon), summing to 2.2 min.", "Together these used 1.9 vCPU-hours."]}}